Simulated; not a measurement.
{"formula": "CuAl", "space_group": "C2/m", "property": "dilute substitutional solute", "of": {"solute": "Ga"}, "method": {"name": "r²SCAN supercell, relaxed in a fixed cell and corrected for its strain", "program": "dft", "known_error": "In pure non-magnetic metals, plain r²SCAN missed 22 measured heats of solution by 0.13 eV on average and up to 0.5, 32 changes of volume by 0.6 Å³ and up to 3.8, with transition metals' the worst, and 18 bindings with a vacancy by 0.07 eV and up to 0.2, and all three heats at saturation were 0.3 to 0.7 eV too high; no compound was checked."}, "notes": ["One atom of Ga took the place of one of Al or Cu in a supercell of 80 atoms that repeats every 10.6 Å, and the atoms were relaxed in the fixed cell. Each of six unlike sites was calculated.", "An element's sites are numbered in the order in which the structure lists them."], "structure": {"cell": {"a": 11.989, "b": 4.064, "c": 6.859, "beta": 124.98}, "sites": [["Cu", "2a", 0, 0, 0], ["Cu", "4i", 0.1088, 0, 0.4455], ["Cu", "4i", 0.2579, 0, 0.2753], ["Al", "2d", 0, 0.5, 0.5], ["Al", "4i", 0.1557, 0, 0.8499], ["Al", "4i", 0.3773, 0, 0.7591]], "relaxed_in": "r²SCAN", "starting_structure": "a measured one from the Crystallography Open Database"}, "values": {"replaces": "Al", "site": ["Al", "4i", 0.1557, 0, 0.8499], "heat_of_solution_from_its_element_eV": 0.01, "chemical_potential_of_the_replaced_atom_for_that_heat_from_its_element_eV": -0.26, "heat_of_solution_at_saturation_eV": 0.05, "change_of_volume_Å3_per_solute_atom": 0.2}, "ground_state": {"method": "r²SCAN", "program": "dft", "energy_above_hull_meV_per_atom": 0, "magnetic_order": "none"}, "notes_on_the_results": {"notes": ["Its heat of solution on Al2 is 0.01 eV, counted from α-Ga (space group Cmce). That is for the growth of the host that favours the solute most, with a chemical potential, counted from the element at 0 K, of −0.26 eV for Al, in equilibrium with solid Cu₉Al₄ from the Materials Project. The heat would be 0.02 eV on Al1, 0.03 eV on Al3, 0.55 eV on Cu1, 0.77 eV on Cu2 and 0.78 eV on Cu3, in the growth that favours each. So those differences needn't be site preferences. The Ga prefers the site of Al2 to that of Cu1 by 0.65 eV where the host is grown poorest in Al, and the site of Al2 to that of Cu1 by 0.44 eV where it is poorest in Cu. At saturation the heat on Al2 is 0.05 eV, with chemical potentials, counted from the elements at 0 K, of −0.04 eV for Ga and −0.26 eV for Al, in equilibrium with solid Cu₉Al₄ from the Materials Project and solid CuGa₂ (structure by analogy). That heat depends on how stable solid CuGa₂ really is, for which only a predicted structure was used. The higher the heat at saturation, the less dissolves.", "With the Ga on Al2, relaxing moves the nearest atoms: 6 Cu by 0.01 Å outwards on average; 4 Al by 0.01 Å inwards. The Ga ends 0.02 Å off the site, and as nearest neighbours has 6 Cu at 2.43 to 2.65 Å and 4 Al at 2.84 to 2.87 Å. By the cell's stress and the host's bulk modulus, each atom of Ga would hardly change the crystal's volume, by 0.2 Å³. This state has no moments, and no run started with one on the solute.", "On Al1 the Ga would change the volume by +0.1 Å³, and has 6 Cu at 2.38 to 2.56 Å. On Al3 it would change the volume by +0.3 Å³, and has 8 Cu at 2.49 to 2.80 Å and 2 Al at 2.89 Å. On Cu1 it would change the volume by +5.8 Å³, and has 4 Cu at 2.52 Å and 6 Al at 2.60 to 2.73 Å. On Cu2 it would change the volume by +5.5 Å³, and has 4 Cu at 2.49 to 2.59 Å and 7 Al at 2.62 to 2.75 Å.", "No site between the atoms was calculated. Each cell was relaxed again after the Ga had been pushed 0.3 Å off its place, so that no symmetry could hold it. That gained no more than 0.02 eV. A lower form may still have been missed. Zero-point motion and the entropy of vibrations are left out."]}, "run_times": {"this_property": ["Choice of a supercell: 3 s on 16 vCPUs (AMD EPYC).", "r²SCAN single point (10 atoms, 1,176 k-points): 2.4 min on 4 vCPUs (Intel Xeon 6975P-C).", "r²SCAN single point, 14 runs: from 34 s (10 atoms, 1,176 k-points) to 4.9 min (80 atoms, 147 k-points) on 16 vCPUs (AMD EPYC), summing to 35 min.", "r²SCAN relaxation in a fixed cell, 18 runs (80 atoms, 16 k-points): from 43 s (3 steps) to 2.0 min (5 steps) on 16 vCPUs (AMD EPYC), summing to 23 min.", "Together these used 16 vCPU-hours.", "Its runs, timed or not, include those on the perfect crystal, but not any shared ones behind its elements' energies and its competing phases."]}}